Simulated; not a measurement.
{"formula": "CdAlNpO6", "space_group": "P-31c", "property": "Bader charges", "method": {"name": "r²SCAN, with Bader's analysis of the density", "program": "our DFT code", "known_error": "In our tests on over 100 crystals, our DFT code's and VASP's mean charges of an element differed by 0.01 e in the median, and by about 0.3 e at most, in perchlorates, where our DFT code's match a calculation with all the electrons."}, "notes": ["A Bader charge is not an oxidation state: in a salt it's usually smaller, and in an alloy it also counts how the atoms share the space.", "Our own script averages the atoms' charges, and gives any maximum of the density on a bond between two like atoms of a non-metal or metalloid to those atoms.", "The values leave out spin–orbit coupling.", "The remaining notes are on the crystal's structure and ground state.", "Where empty 5f levels set the gap, that in r²SCAN can be far narrower than a hybrid functional's, and we haven't tested it against measurement.", "With spin–orbit coupling a gap in r²SCAN is usually too narrow, so it needn't be nearer the real one than the gap without."], "structure": {"cell": {"a": 5.208, "c": 9.512}, "sites": [["Cd", "2b", 0, 0, 0], ["Al", "2c", "1/3", "2/3", 0.25], ["Np", "2d", "2/3", "1/3", 0.25], ["O", "12i", 0.0154, 0.3696, 0.1412]], "relaxed_in": "r²SCAN", "starting_structure": "a calculated one from the Alexandria database"}, "values": {"mean_charges_e": {"Cd": 1.44, "Al": 2.59, "Np": 2.92, "O": -1.16}, "mean_basin_volumes_Å3": {"Cd": 14.4, "Al": 3.2, "Np": 13.3, "O": 13.5}}, "ground_state": {"method": "r²SCAN", "program": "our DFT code", "energy_above_hull_meV_per_atom": 116, "magnetic_order": "none"}, "run_times": {"this_property": ["Our DFT code, r²SCAN single point with Bader charges (18 atoms, 196 k-points): 37 s on 4 vCPUs (Intel Xeon)."]}}